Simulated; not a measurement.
{"material": "amorphous SiO₂/largely crystalline HfO₂ with an oxide layer of 75% Sc and 25% Ga", "family": "dipole layers between amorphous silica and largely crystalline hafnia", "design": {"dopant": "Ga", "codopant": "Sc", "share": 75}, "added_cations_1e14_per_cm2": {"Ga": 1.81, "Sc": 5.44}, "method": "Learned potentials made this structure. NEP89 quenched the two films, and PET-MAD relaxed them, and then, with every mass set to 25 u, melted the middle of the stack at 5000 K, held it at 3200 K for 4.5 ps, cooled it to 1400 K in 9 ps and then to 100 K, and relaxed it. r²SCAN at 500 eV (PAW, Γ point, dipole correction) then relaxed it for up to 12 steps, towards 0.12 eV/Å. Atoms tagged 0 stayed where the potentials put them, and those tagged 2 moved as one body. The undoped stacks' and crystalline oxides' values were calculated beforehand in the DFT code, with the same PAW files. A threshold shift is the vacuum step of a blank, which is the same stack with a layer of HfO₂, less this stack's.", "check_against_measurements": "This method missed its check: for six elements, differences between mean shifts were 0.32 V off, where 0.25 was allowed and predicting no change gives 0.44. That supports a large change's direction, and not its size. The other quantities are unchecked. No measured shift was compared for Ga. Measured with Sc alone, in other stacks: −0.05 V for a whole film of its oxide, with fixed charge taken out (Adachi et al., ECS Transactions 11(4), 157, 2007).", "limits": "There is no silicon channel, gate metal or fixed charge, and the layer was put at the interface by hand. The potentials have no explicit long-range electrostatics. PET-MAD's energies favour large dipoles more than r²SCAN's do, so it probably exaggerates differences between layers. The slab's free faces can set its gap. The melt's height is fixed by an assumed volume for each oxide, which the added thickness mostly repeats.", "note": "This is one small glass. Its step scatters from glass to glass by 0.6 to 1.2 V, depending on the layer, so only the mean of many is a prediction. A state's shares are as the DFT code divides it among the atoms, and another division would give other shares.", "zero_of_the_shifts": "The blank only adds HfO₂ to HfO₂, which should shift nothing, yet its vacuum step lies 0.26 ± 0.05 V from that of the stack with no layer, for an unknown cause. So the zero of these shifts is unsure by about that much, and those from the blank were mostly more negative than the measured ones. This layer's mean shift is negative from the blank and positive from the stack with no layer, so the calculation doesn't show which way it moves a threshold.", "threshold_shift_of_all_cells_V": {"mean": -0.206, "standard_error": 0.065, "cells": 125, "mean_from_the_stack_with_no_layer": 0.062}, "r2SCAN": {"vacuum_step_hafnia_less_silica_eV": -0.757, "slab_gap_eV": 4.171, "highest_filled_state_shares": {"Si": 0.0, "O": 0.95, "Hf": 0.04, "Sc": 0.0, "Ga": 0.0}, "lowest_empty_state_shares": {"Si": 0.01, "O": 0.29, "Hf": 0.1, "Sc": 0.58, "Ga": 0.02}, "threshold_shift_V": -0.205, "largest_force_left_eV_per_angstrom": 0.231, "dopants": {"Ga": {"effective_coordination_number": 3.86, "oxygen_bond_angstrom": 1.876, "share_of_its_oxygens_on_Si": 0.25, "share_of_its_oxygens_on_Hf": 0.5}, "Sc": {"effective_coordination_number": 4.82, "oxygen_bond_angstrom": 2.11, "share_of_its_oxygens_on_Si": 0.25, "share_of_its_oxygens_on_Hf": 0.67}}, "Si_O_Si_bridges": 45, "oxygens_on_one_Si": 6, "O_O_bonds": 0}, "structure_from_the_learned_potentials": {"cell_angstrom": [10.5, 10.5, 29.0], "elements": "Si O Si O O Si Si O Si O O O O Si O Si O O O O Si O Si O O Si Si Si O O O O Si O O Si O O O Si O O O Si O Si O O O O O O O Si Si O O O O O O O Si Si Si O Si O O Si O O Hf Hf Hf Hf Hf O O O Hf Hf O Hf Hf O O O O O O Hf O O O O O O Hf Hf O Hf O O O O O O Hf O O O Hf O Hf O Hf Hf O O O O O Hf O Hf O O O O O Hf Hf O Hf Hf O O O O O O O O Sc O Sc O O O O Ga O O O O Sc Ga O O Sc Sc O Sc", "tags": "11110010100100000000010111100001010100101010001010110011000111111111001122212222211122112112121211111212111212122212112122121212122112212111212211111111111111111111", "positions_angstrom": [[7.018, 4.759, 9.309], [4.268, 0.871, 14.113], [1.148, 0.258, 11.724], [1.715, 0.724, 15.945], [0.617, 8.298, 5.988], [5.634, 7.336, 8.669], [4.663, 3.297, 11.011], [6.863, 6.361, 9.118], [8.449, 7.495, 13.41], [8.092, 10.269, 8.065], [0.619, 5.64, 6.124], [5.126, 8.104, 9.984], [3.835, 1.949, 5.498], [0.667, 4.243, 6.954], [4.625, 6.351, 7.843], [8.202, 0.136, 6.47], [4.425, 3.103, 7.739], [7.179, 9.641, 5.658], [0.771, 4.534, 8.552], [8.822, 2.155, 8.699], [4.677, 1.736, 8.578], [5.789, 4.092, 10.132], [8.435, 2.931, 7.332], [2.617, 8.739, 9.891], [4.432, 4.434, 15.7], [2.925, 5.846, 11.852], [4.965, 0.652, 12.647], [1.352, 7.004, 6.584], [7.817, 1.752, 6.347], [5.42, 7.312, 5.496], [9.778, 3.491, 6.632], [0.26, 9.63, 10.84], [3.579, 0.453, 6.141], [8.598, 1.352, 12.955], [2.006, 3.444, 6.521], [3.894, 8.576, 10.916], [9.753, 10.49, 5.99], [1.272, 7.04, 8.218], [3.692, 7.316, 11.943], [5.799, 8.831, 6.063], [4.249, 9.978, 11.716], [2.869, 7.014, 6.036], [0.504, 1.681, 12.147], [7.788, 0.97, 9.113], [6.238, 1.427, 8.902], [0.658, 9.84, 6.486], [8.277, 4.556, 10.265], [2.009, 0.063, 5.931], [10.362, 6.097, 10.4], [0.725, 9.852, 8.095], [7.98, 0.383, 10.631], [6.45, 0.038, 12.842], [3.978, 0.544, 7.719], [3.627, 3.347, 6.344], [9.276, 5.285, 11.278], [1.968, 0.64, 10.327], [5.976, 8.555, 7.656], [4.214, 4.76, 5.745], [7.401, 4.099, 7.855], [1.896, 5.905, 13.095], [9.738, 7.357, 14.421], [3.979, 2.248, 9.963], [9.855, 2.536, 12.825], [1.082, 5.895, 9.375], [7.92, 10.475, 12.204], [3.846, 4.457, 11.837], [1.377, 9.781, 9.601], [9.776, 3.971, 12.121], [4.566, 9.791, 5.58], [4.319, 6.324, 6.24], [1.775, 10.085, 13.042], [2.372, 5.794, 10.316], [6.841, 4.417, 21.972], [9.428, 2.664, 23.07], [4.178, 9.666, 23.063], [3.101, 4.579, 17.152], [9.431, 9.664, 23.068], [8.282, 0.917, 23.496], [5.432, 6.165, 21.487], [2.71, 6.166, 21.683], [1.594, 4.417, 21.974], [5.209, 6.153, 19.271], [4.12, 4.419, 19.012], [0.165, 2.785, 19.369], [9.428, 6.163, 23.07], [5.472, 4.42, 23.447], [9.299, 4.39, 19.773], [6.67, 5.972, 17.877], [0.222, 7.919, 23.436], [1.584, 6.193, 17.889], [6.961, 3.104, 14.913], [1.595, 7.917, 21.966], [1.641, 2.749, 17.839], [8.28, 4.417, 23.498], [1.38, 0.985, 19.768], [0.221, 4.412, 23.444], [6.689, 8.074, 16.444], [4.064, 7.951, 19.464], [2.634, 7.9, 18.01], [2.66, 0.949, 18.03], [4.061, 0.924, 19.534], [6.844, 7.912, 21.968], [4.089, 9.762, 17.512], [2.708, 2.669, 21.686], [1.445, 4.566, 15.785], [4.058, 6.505, 17.327], [9.185, 6.126, 17.833], [0.183, 2.659, 21.488], [5.298, 2.643, 19.284], [7.962, 6.163, 21.676], [6.582, 7.819, 19.782], [5.429, 2.675, 21.487], [6.845, 0.917, 21.968], [2.707, 9.667, 21.675], [10.433, 9.586, 19.398], [5.471, 0.918, 23.435], [7.9, 0.902, 17.82], [5.254, 9.722, 19.413], [8.282, 7.91, 23.496], [9.539, 3.14, 17.54], [7.957, 2.668, 21.682], [3.031, 7.92, 23.493], [1.375, 7.918, 19.778], [4.178, 2.668, 23.073], [9.331, 7.897, 19.698], [1.592, 0.916, 21.969], [9.393, 0.912, 19.179], [3.031, 0.915, 23.494], [4.15, 2.34, 17.376], [0.18, 9.668, 21.483], [5.472, 7.917, 23.439], [7.89, 7.767, 18.142], [8.016, 4.434, 18.288], [3.031, 4.42, 23.504], [4.18, 6.167, 23.072], [0.111, 6.131, 19.367], [5.43, 9.662, 21.48], [9.365, 9.209, 17.556], [6.46, 0.722, 16.025], [6.553, 4.38, 19.845], [0.187, 6.162, 21.489], [1.29, 4.426, 19.886], [0.222, 0.912, 23.442], [7.954, 9.664, 21.686], [5.585, 6.868, 15.362], [6.576, 1.002, 19.832], [0.484, 2.815, 16.119], [8.52, 9.065, 12.733], [1.404, 9.668, 17.935], [9.181, 0.843, 16.086], [8.642, 6.403, 12.215], [8.158, 1.805, 14.886], [1.673, 8.274, 15.666], [4.522, 8.632, 15.019], [7.007, 7.116, 14.035], [5.188, 2.188, 12.103], [0.214, 9.715, 16.171], [5.62, 9.599, 16.223], [6.871, 2.695, 17.89], [9.9, 2.801, 14.411], [5.221, 2.522, 15.528], [1.005, 6.437, 14.776], [6.846, 9.737, 18.169], [2.876, 9.869, 14.662]]}, "structure_after_r2SCAN": {"cell_angstrom": [10.5, 10.5, 29.0], "elements": "Si O Si O O Si Si O Si O O O O Si O Si O O O O Si O Si O O Si Si Si O O O O Si O O Si O O O Si O O O Si O Si O O O O O O O Si Si O O O O O O O Si Si Si O Si O O Si O O Hf Hf Hf Hf Hf O O O Hf Hf O Hf Hf O O O O O O Hf O O O O O O Hf Hf O Hf O O O O O O Hf O O O Hf O Hf O Hf Hf O O O O O Hf O Hf O O O O O Hf Hf O Hf Hf O O O O O O O O Sc O Sc O O O O Ga O O O O Sc Ga O O Sc Sc O Sc", "tags": "11110010100100000000010111100001010100101010001010110011000111111111001122212222211122112112121211111212111212122212112122121212122112212111212211111111111111111111", "positions_angstrom": [[7.007, 4.765, 9.316], [4.408, 0.82, 14.03], [1.222, 0.226, 11.677], [1.742, 0.74, 15.512], [0.617, 8.298, 5.988], [5.634, 7.336, 8.669], [4.661, 3.294, 10.975], [6.863, 6.361, 9.118], [8.638, 7.509, 13.422], [8.092, 10.269, 8.065], [0.619, 5.64, 6.124], [5.137, 8.113, 9.971], [3.835, 1.949, 5.498], [0.667, 4.243, 6.954], [4.625, 6.351, 7.843], [8.202, 0.136, 6.47], [4.425, 3.103, 7.739], [7.179, 9.641, 5.658], [0.771, 4.534, 8.552], [8.822, 2.155, 8.699], [4.677, 1.736, 8.578], [5.745, 4.088, 10.061], [8.435, 2.931, 7.332], [2.605, 8.698, 9.888], [4.619, 4.504, 15.325], [2.918, 5.826, 11.842], [5.07, 0.635, 12.55], [1.352, 7.004, 6.584], [7.817, 1.752, 6.347], [5.42, 7.312, 5.496], [9.778, 3.491, 6.632], [0.239, 9.69, 10.785], [3.579, 0.453, 6.141], [8.789, 1.317, 12.695], [2.006, 3.444, 6.521], [3.898, 8.552, 10.898], [9.753, 10.49, 5.99], [1.272, 7.04, 8.218], [3.709, 7.276, 11.889], [5.799, 8.831, 6.063], [4.309, 9.968, 11.66], [2.869, 7.014, 6.036], [0.774, 1.672, 12.239], [7.788, 0.97, 9.113], [6.238, 1.427, 8.902], [0.658, 9.84, 6.486], [8.168, 4.624, 10.396], [2.009, 0.063, 5.931], [10.249, 6.198, 10.24], [0.725, 9.852, 8.095], [7.985, 0.285, 10.546], [6.57, 0.053, 12.768], [3.978, 0.544, 7.719], [3.627, 3.347, 6.344], [9.358, 5.289, 11.228], [2.028, 0.603, 10.276], [5.976, 8.555, 7.656], [4.214, 4.76, 5.745], [7.401, 4.099, 7.855], [1.899, 5.906, 13.076], [9.916, 7.681, 14.452], [3.957, 2.237, 9.951], [10.004, 2.567, 12.588], [1.05, 5.906, 9.357], [8.025, 10.424, 12.103], [3.846, 4.44, 11.809], [1.387, 9.758, 9.575], [10.066, 3.889, 11.696], [4.566, 9.791, 5.58], [4.319, 6.324, 6.24], [1.803, 9.9, 12.912], [2.293, 5.758, 10.34], [6.934, 4.452, 21.418], [9.521, 2.698, 22.516], [4.271, 9.701, 22.509], [3.176, 4.48, 16.708], [9.523, 9.698, 22.514], [8.374, 0.952, 22.942], [5.525, 6.199, 20.933], [2.803, 6.2, 21.129], [1.687, 4.452, 21.42], [5.28, 6.201, 18.727], [4.166, 4.47, 18.606], [0.185, 2.784, 18.864], [9.52, 6.197, 22.516], [5.565, 4.454, 22.892], [9.367, 4.421, 19.211], [6.67, 5.956, 17.204], [0.314, 7.953, 22.882], [1.514, 6.25, 17.172], [7.064, 3.124, 14.413], [1.687, 7.952, 21.412], [1.622, 2.698, 17.4], [8.373, 4.452, 22.944], [1.481, 0.988, 19.284], [0.314, 4.447, 22.89], [6.526, 8.213, 16.266], [4.178, 8.04, 18.873], [2.656, 7.916, 17.455], [2.697, 0.938, 17.569], [4.198, 0.918, 18.998], [6.936, 7.946, 21.414], [4.166, 9.874, 16.9], [2.8, 2.703, 21.132], [1.59, 4.36, 15.394], [4.068, 6.466, 16.883], [9.223, 6.113, 17.279], [0.276, 2.694, 20.934], [5.31, 2.712, 18.785], [8.055, 6.197, 21.122], [6.67, 7.765, 19.247], [5.522, 2.709, 20.933], [6.938, 0.951, 21.414], [2.8, 9.702, 21.121], [10.508, 9.576, 18.863], [5.563, 0.953, 22.881], [7.947, 1.056, 17.423], [5.382, 9.718, 18.835], [8.374, 7.944, 22.942], [9.448, 2.99, 17.087], [8.05, 2.703, 21.128], [3.124, 7.955, 22.939], [1.471, 7.868, 19.217], [4.271, 2.703, 22.519], [9.407, 7.884, 19.208], [1.685, 0.951, 21.415], [9.516, 0.886, 18.693], [3.124, 0.95, 22.94], [4.094, 2.467, 16.932], [0.273, 9.702, 20.928], [5.565, 7.952, 22.885], [7.987, 7.798, 17.632], [8.056, 4.456, 17.727], [3.123, 4.454, 22.949], [4.272, 6.202, 22.518], [0.159, 6.131, 18.817], [5.523, 9.697, 20.926], [9.531, 9.076, 17.021], [6.664, 0.726, 15.668], [6.652, 4.45, 19.283], [0.28, 6.196, 20.935], [1.366, 4.472, 19.307], [0.314, 0.946, 22.888], [8.047, 9.698, 21.132], [5.667, 6.714, 15.247], [6.719, 1.199, 19.255], [0.58, 2.558, 15.66], [8.594, 9.012, 12.63], [1.493, 9.692, 17.461], [9.362, 0.811, 15.601], [9.007, 6.282, 12.414], [8.244, 1.826, 14.543], [1.916, 8.217, 15.403], [4.647, 8.53, 14.54], [7.239, 7.052, 14.051], [5.248, 2.176, 12.026], [0.204, 9.585, 15.576], [5.669, 9.678, 15.59], [6.755, 2.815, 17.254], [9.848, 3.022, 14.111], [5.42, 2.613, 15.254], [1.078, 6.364, 14.814], [7.183, 9.792, 17.92], [3.023, 9.755, 14.45]]}, "run_times": ["melt and quench of 2 cells with the learned potential PET-MAD, 64 runs (164 atoms): 4,152 to 5,146 s each on 4 vCPUs (AMD EPYC).", "r²SCAN relaxation, 127 runs (164 atoms): 97 to 1,127 s each on 16 vCPUs (AMD EPYC, Intel Xeon).", "HSE06 single point, 4 runs (164 atoms): 407 to 981 s each on 16 vCPUs (AMD EPYC, Intel Xeon)."]}